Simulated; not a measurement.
{"formula": "Ba2PdAu6Si", "space_group": "R-3m", "property": "Mössbauer parameters", "of": {"nucleus": "197Au"}, "method": {"name": "r²SCAN", "program": "dft", "known_error": "Those of linear gold(I) were 11 to 38% too small, and those of square-planar gold(III) up to 1.9 mm/s off, most of all where the measured one is near zero."}, "notes": ["Spin–orbit coupling is left out, which can move the gradients at and beside Au. In our tests it moved some heavy elements' by next to nothing, and Bi's in Bi₂Se₃ by over half.", "The line was fitted to shifts from −1.47 to +2.45 mm/s, so one outside that range may be further off."], "values": {"sites": {"Au": {"isomer_shift_mm_per_s": null, "quadrupole_splitting_mm_per_s": -3.19, "Vzz_1e21_V_per_m2": -30.1, "asymmetry": 0.06, "Vzz_axis": "towards a neighbouring Si"}}}, "structure": {"cell": {"a": 6.667, "c": 18.788}, "sites": [["Ba", "6c", 0, 0, 0.2823], ["Pd", "3a", 0, 0, 0], ["Au", "18h", 0.1444, 0.8556, 0.1102], ["Si", "3b", 0, 0, 0.5]], "relaxed_in": "r²SCAN", "starting_structure": "a calculated one from the Alexandria database"}, "ground_state": {"method": "r²SCAN", "program": "dft", "energy_above_hull_meV_per_atom": 70, "magnetic_order": "none"}, "notes_on_the_results": {"notes": ["The parameters are for atoms at rest. Velocities are for the γ ray of 77.3 keV. The splitting has the sign of eQVzz, for the ground level's tabulated quadrupole moment Q of +547 mb (Stone, IAEA, INDC(NDS)-0833, 2021).", "At Au the isomer shift comes out as +4.35 mm/s.", "By Löwdin's projections in the DFT code, Au's d orbitals hold 9.69 electrons, and dxy + dx²−y² − (dxz + dyz)/2 − dz² is +0.11, with z along the axis of Vzz. These counts move charge from anions to cations, so they compare only between sites with like neighbours, and to about 0.03 electron. A positive imbalance makes Vzz more positive, but uneven p orbitals, which aren't counted, often outweigh it.", "The isomer shift is against a source in Pt, from the density at the nucleus by a straight line that is fitted to the measured shifts of 12 sites. It misses those by nearly a fifth of their range, so the shift isn't given as a value."]}, "run_times": {"this_property": ["r²SCAN single point with electric field gradients (10 atoms, 12×12×12 k-mesh): 3.0 min on 4 vCPUs (Intel Xeon).", "r²SCAN single point with electric field gradients on a coarser k-mesh as a check (10 atoms, 800 k-points): 3.2 min on 4 vCPUs (Intel Xeon).", "r²SCAN single point (10 atoms, 432 k-points): 54 s on 4 vCPUs (Intel Xeon).", "Together these used 28 vCPU-minutes."]}}